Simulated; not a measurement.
{"formula": "CaFeSbO5", "space_group": "C2/c", "property": "band gap and magnetic moments under pressure", "method": {"name": "r²SCAN+U (U = 2.5 eV on Fe), from cells of slightly less and more volume with the shape and atoms relaxed, at 0 K", "program": "dft", "known_error": "In our tests of r²SCAN on nine mostly stiff crystals without moments, the gap's dE/d ln V was on average 1.0 eV from the measured one and its dE/dP 7 meV per GPa, though a soft crystal's error per GPa can be many times that, and those tests say nothing of a magnet's slopes."}, "notes": ["The slopes leave out spin–orbit coupling, which can change them.", "The remaining notes are on the crystal's structure and ground state.", "In our tests on oxides, the gap in r²SCAN with a U missed measured ones by 0.5 eV on average, and was about as often too wide as too narrow.", "r²SCAN+U can choose the wrong magnetic order, or give one to a crystal that really has none."], "caution": "Some of these results are doubtful; see the notes after them.", "values": {"gap_slope_with_pressure_meV_per_GPa": null, "gap_slope_with_log_volume_eV": null, "least_direct_gap_slope_with_log_volume_eV": null, "log_moment_slope_with_log_volume": 0.01, "hydrostatic_bulk_modulus_GPa": 89.3}, "structure": {"cell": {"a": 6.744, "b": 9.213, "c": 7.348, "beta": 113.82}, "sites": [["Ca", "4e", 0, 0.3315, 0.25], ["Fe", "4e", 0, 0.6838, 0.25], ["Sb", "4a", 0, 0, 0], ["O", "4e", 0, 0.078, 0.25], ["O", "8f", 0.106, 0.1984, 0.6019], ["O", "8f", 0.1929, 0.4495, 0.9229]], "relaxed_in": "r²SCAN+U (U = 2.5 eV on Fe)", "starting_structure": "a calculated one from the Alexandria database"}, "ground_state": {"method": "r²SCAN+U", "program": "dft", "energy_above_hull_meV_per_atom": 42, "band_gap_eV": 2.98, "band_gap_with_spin_orbit_eV": 2.98, "magnetic_order": "antiferromagnetic"}, "notes_on_the_results": {"notes": ["With 2% less and more volume (steps of 0.02 in ln V), and the shape and atoms relaxed, in the same magnetic order, the pressure changes by +1.87 and −1.70 GPa, which is a bulk modulus of 89.3 GPa. Each 1% of volume changes a by 0.73%, b by 0.10% and c by 0.45%, and the angles too.", "The r²SCAN+U gap changes by +9 meV when squeezed and by −38 meV when stretched. Those make no single slope. The squeezed side alone gives a dE/d ln V of −0.43 eV and the stretched side −1.88, and neither counts as a result.", "The least direct gap changes by +9 meV when squeezed and by −38 meV when stretched. Those make no single slope. The squeezed side alone gives a dE/d ln V of −0.43 eV and the stretched side −1.88, and neither counts as a result.", "The integral of the spin density's size, which is 0.62 μB per atom, changes by −0.01% when squeezed and by +0.01% when stretched, so d ln m/d ln V is 0.01.", "In this method a strain lowers the structure's energy, so it is mechanically unstable, and these results are for it with its symmetry kept."]}, "run_times": {"this_property": ["r²SCAN+U relaxation in a fixed cell, 9 runs (32 atoms, 90 k-points, spin-polarised): from 36 s (2 steps) to 63 s (5 steps) on 16 vCPUs (AMD EPYC), summing to 7.5 min.", "r²SCAN+U single point with band energies, 3 runs (32 atoms, 90 k-points, bands at 34 k-points, spin-polarised): 38 to 54 s each on 16 vCPUs (AMD EPYC), summing to 2.2 min.", "Together these used 2.6 vCPU-hours."]}}